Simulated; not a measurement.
{"property": "binding of a point defect to a dislocation", "host": "InP", "host_structure": "zinc-blende", "dislocation": "90° Shockley partial", "burgers_vector": "1/6⟨112⟩, 2.41 Å long", "line": "⟨110⟩", "glide_plane": "{111}", "core": "In core", "form": "glide set, with the double-period reconstruction", "defect": "Ge in place of In", "series": ["Substitutes for In, and its vacancy, at the 90° Shockley partial (In core; double period) in InP, by defect", "Ge in place of In at the dislocations of InP, by dislocation"], "definition": "The defect's energy in the perfect crystal less that at its best place found at the core, each over the same cell without it, so that a positive value means attraction. The defect is defined by the atoms added and removed, and may take any shape. The main value has the Fermi level 64% of the way up each method's own gap, which is about as near to the middle as the clean cores stay neutral in HSE06, and on each side the charge that HSE06 makes stable there, among those found. The cores' own bands keep their filling.", "cell": "A periodic cell of 576 atoms, 16.7 Å long along the line, has two straight dislocations of opposite sign, joined by a ribbon of intrinsic stacking fault. Each lies 20 Å from the nearest other, and the cell was strained to cancel its mean stress, except along the line. The two cores are chemically unlike, and can carry opposite charges, which shifts each one's electrostatic potential. One dislocation takes the defect.", "method": "Plane-wave PAW DFT in our DFT code, at 0 K, with no vibrations or spin–orbit coupling. Every run has a cutoff of 330 eV (the middle of its fade, and below the program's default for many elements) and Gaussian smearing of 0.01 eV. r²SCAN relaxed the structures, at its own lattice. The values in HSE06 and a dielectric-dependent r²SCAN hybrid (10.3% exact exchange, which is 1/ε∞ in r²SCAN) are single points on those. Each supercell's energy follows our DFT code's search for lower electronic states, magnetic ones included. The reference is a perfect supercell of 576 atoms with the same length along the line. Forces are under 0.02 eV/Å, at the k-point (¼, ¼, ¼). Charged cells have Kumagai and Oba's correction, with r²SCAN's static permittivity (a mean of 12.7), and the two cells are aligned by the potential at the atoms farthest from the cores. A charge counts only where our own test finds its carriers bound to the defect, and not spread through the cell or along a core. A carrier that only a hybrid's own relaxation would trap is missed.", "search": "At the core the learned potential PET-MAD made 64 relaxations, from unlike sites and from random leaps. At each charge of the main search another learned potential relaxed 44 starts. DFT relaxed 20 structures: the lowest of those and some sites picked for their strain or bonding, and at other charges its own lowest and some with a bond opened. The perfect crystal was searched likewise, with 5 in DFT.", "known_errors": "This kind of calculation missed its small check against measurements. In Si, r²SCAN binds neutral O 44% and neutral B 90% more strongly than measured, and neutral Au 53% more weakly, though measurements average over sites. A weaker check of sites, mostly against images of nitride alloys, passed with 9 of 10: in eight cases in GaN, AlN and diamond (four from one experiment) r²SCAN puts the solute on the observed side of the core, as its size alone would, and in GaN it picks the dislocation that gathers more Al, but not the one that gathers more Mg. Binding energies in other hosts, and the charge levels, are unchecked. In 15 repeats, a cell with 1.8 times the atoms changed r²SCAN's binding by 0.025 eV (3%) on average, and by up to 0.08 eV (20%) for a charged dopant in GaAs. In 5, a longer line changed it by 0.016 eV (1%) on average. In 29 random cases, two searches from different seeds, one twice as wide and neither with exchanges of atoms, gave main values within 0.05 eV in 25. For a vacancy and an interstitial in SiC they differed by 0.6 and 0.7 eV (19 and 66%). In 6 cases the energy at some charge differed by over 0.1 eV, so the other charges and the levels are less sure. On 67 bindings in 14 semiconductors, r²SCAN in VASP differed by 0.024 eV (2%) on average, and at most by 0.18 eV (43%), for Cu in InP. That leaves out five in which VASP ended in another spin state, and those in which it gave no value. In 58 tests of r²SCAN, PBEsol and RPBE on small cells, these settings gave forces within 0.5% of those at 600 eV with the default cores.", "doubts": ["A charged defect's binding here includes the electrostatic potential of a charged line, which depends on the distance to the other core, and in a real crystal on its screening."], "charge": {"at_the_core": 1, "in_the_perfect_crystal": 1}, "binding_energy_eV": {"r²SCAN": 0.91, "HSE06": 0.93, "dielectric-dependent r²SCAN hybrid": 0.95}, "agreement": "All find attraction. They span 0.04 eV, or 4% of their mean size.", "by_charge": {"+3": {"r²SCAN at the core": "3 P + 1 In at 2.37–2.82 Å, 0.0 μB, but not stable while the clean core is neutral, so the core itself may hold these carriers", "r²SCAN in the perfect crystal": "not calculated"}, "+2": {"r²SCAN at the core": "3 P + 1 In at 2.37–2.81 Å, 1.0 μB, but not stable while the clean core is neutral, so the core itself may hold these carriers", "r²SCAN in the perfect crystal": "not calculated"}, "+1": {"r²SCAN at the core": "3 P + 1 In at 2.37–2.81 Å, 0.0 μB", "r²SCAN in the perfect crystal": "4 P at 2.38–2.39 Å, 0.0 μB", "binding_eV": {"r²SCAN": 0.91, "HSE06": 0.93}}, "0": {"r²SCAN at the core": "leaves electrons in a band", "r²SCAN in the perfect crystal": "4 P at 2.43 Å, 1.0 μB, and metastable, as freeing carriers to a band gains 0.32 eV"}, "−1": {"r²SCAN at the core": "leaves electrons in a band", "r²SCAN in the perfect crystal": "3 P at 2.43 Å, 0.0 μB, and metastable, as freeing carriers to a band gains 1.12 eV"}}, "charge_levels": {"about": "Transitions between the charges that count, in eV above the perfect crystal's valence edge, so with no shallow, hydrogen-like ones. HSE06 has only the charges that r²SCAN makes stable in or near its gap, at the core or in the crystal. The core's are given only within the window in which the clean core stays neutral, as judged by the clean array's bands and by opening a bond to trap two carriers.", "r²SCAN": {"crystal's_gap": 1.03, "in_the_perfect_crystal": "none found", "window": [0.54, 1.03], "at_the_core": "none found", "binding_eV_with_the_Fermi_level_at_the_window's_ends": [0.91, 0.91]}, "HSE06": {"crystal's_gap": 1.36, "in_the_perfect_crystal": "none found", "window": [0.82, 1.35], "at_the_core": "none found", "binding_eV_with_the_Fermi_level_at_the_window's_ends": [0.93, 0.93]}}, "by_place": {"about": "r²SCAN's binding at each unlike place that it relaxed, with the charge +1 there and in the perfect crystal.", "columns": ["x from the core's middle (Å)", "y", "the clean site's volume (% over the crystal's)", "nearest atoms", "binding (eV)"], "rows": [[2.8, 1.0, 8.8, "3 P + 1 In at 2.37–2.81 Å", 0.91], [-3.4, 1.0, 7.6, "3 P + 1 In at 2.38–2.81 Å", 0.9], [-1.0, 1.1, 4.5, "3 P + 1 In at 2.37–2.74 Å", 0.87], [-1.5, 4.4, -4.2, "4 P at 2.35–2.39 Å", 0.58], [9.4, -9.4, 0.0, "4 P at 2.38–2.39 Å", 0.01, "between the dislocations"]]}, "structures_in_r²SCAN": {"about": "Of the main states. Atoms are given in Å from the guest, with z along the line, and at the core y normal to {111}. The crystal's nearest neighbours are 2.56 Å apart. A Löwdin charge depends on its basis, and suits only a comparison of the two places.", "clean_core": {"period_ang": 8.35, "in_8.35_ang_of_line": {"rings_of_3_4_5_or_7_atoms": {"5": 4, "7": 8}, "atoms_without_their_four_usual_neighbours": {"In bonded to 1 In and 3 P": 4}}, "shortest_and_longest_bonds_ang": {"In–P": [2.5, 2.69], "In–In": [2.79, 2.79]}, "least_and_greatest_bond_angle_deg": [94, 139]}, "at_the_core": {"ang_from_the_core's_middle": 3.0, "side": "the extra half-plane's (compressed)", "clean_site's_Voronoi_volume_percent_over_the_crystal's": 8.8, "clean_site's_neighbours": {"In": 1, "P": 3}, "electron's_potential_energy_at_the_clean_site_over_the_far_atoms'_eV": 0.67, "nearest_atoms": "3 P + 1 In at 2.37–2.81 Å", "ang_off_its_site": 0.06, "host_atoms_that_moved_over_0.3_bonds": 0, "Lowdin_charge_e": 0.15, "moment_added_to_the_cell_muB": 0.0, "charge_correction_eV": 0.06, "atoms": ["Ge 0.00 0.00 0.00", "P 0.44 2.32 -0.22", "P 1.27 -0.98 1.76", "P 1.01 -0.94 -2.02", "In -2.53 -0.04 1.23", "In -0.76 3.29 1.84", "In 0.16 -0.20 3.96", "In -0.75 3.17 -2.35", "In 0.67 -3.53 1.79", "P -3.93 -1.08 -0.59", "In 3.70 -0.18 1.85", "In 3.53 -0.18 -2.24", "In 0.64 -3.52 -2.23", "In 2.82 3.23 -0.22", "P -3.12 2.40 1.75", "P -2.21 -1.07 3.58", "In 0.12 -0.22 -4.34", "P 0.38 2.35 3.91"]}, "in_the_perfect_crystal": {"nearest_atoms": "4 P at 2.38–2.39 Å", "ang_off_its_site": 0.0, "host_atoms_that_moved_over_0.3_bonds": 0, "Lowdin_charge_e": 0.35, "moment_added_to_the_cell_muB": 0.0, "charge_correction_eV": 0.06, "atoms": ["Ge 0.00 0.00 0.00", "P 0.00 2.38 0.00", "P -2.25 -0.80 0.00", "P 1.12 -0.79 1.95", "P 1.12 -0.79 -1.95", "In -1.21 3.36 2.10", "In -1.21 3.36 -2.10", "In -3.58 0.02 -2.10", "In -3.58 0.02 2.10", "In 3.60 0.02 2.05", "In 1.18 -3.40 2.05", "In 1.18 -3.40 -2.05", "In 3.60 0.02 -2.05", "In -2.37 -3.41 0.00", "In 2.42 3.37 0.00", "In -0.03 0.02 4.15", "In -0.03 0.02 -4.16"]}}, "run_times": ["r²SCAN relaxation of the host alone in the dipole's cell, with a search for lower electronic states, in our DFT code (576 atoms): 53 s on one H100.", "a search of a defect's sites and shapes, with the learned potential PET-MAD, 2 runs (576 atoms): 221 to 271 s each on 16 vCPUs (AMD EPYC).", "r²SCAN relaxation of the defect in the dipole's cell, with a search for lower electronic states, in our DFT code, 20 runs (576 atoms): 49 to 190 s each on one H100.", "relaxations with a learned potential, and not DFT, 8 runs (576 atoms): 4 to 9 s each on one shared H100.", "r²SCAN relaxation of the host after the guest has left, in the dipole's cell, with a search for lower electronic states, in our DFT code (576 atoms): 75 s on one H100.", "HSE06 single point of the defect in the dipole's cell, with a search for lower electronic states, in our DFT code, 2 runs (576 atoms): 119 to 123 s each on one H100.", "HSE06 single point of the host alone in the dipole's cell, with a search for lower electronic states, in our DFT code (576 atoms): 114 s on one H100.", "r²SCAN relaxation of carriers that the clean core traps, in the dipole's cell, with a search for lower electronic states, in our DFT code (576 atoms): 54 s on one H100.", "HSE06 single point of carriers that the clean core traps, in the dipole's cell, with a search for lower electronic states, in our DFT code (576 atoms): 113 s on one H200.", "r²SCAN relaxation of carriers that the clean core traps, in the dipole's cell, with a search for lower electronic states, in our DFT code (576 atoms): 85 s on one H200.", "dielectric-dependent r²SCAN hybrid single point of the defect in the dipole's cell, with a search for lower electronic states, in our DFT code (576 atoms): 154 s on one H100.", "dielectric-dependent r²SCAN hybrid single point of the host alone in the dipole's cell, with a search for lower electronic states, in our DFT code (576 atoms): 139 s on one H200.", "r²SCAN relaxation of the host alone in the perfect supercell, with a search for lower electronic states, in our DFT code (576 atoms): 46 s on one H100.", "r²SCAN relaxation of the defect in the perfect supercell, with a search for lower electronic states, in our DFT code, 5 runs (576 atoms): 50 to 162 s each on one H100.", "HSE06 single point of the defect in the perfect supercell, with a search for lower electronic states, in our DFT code, 2 runs (576 atoms): 120 to 152 s each on one H100.", "HSE06 single point of the host alone in the perfect supercell, with a search for lower electronic states, in our DFT code (576 atoms): 111 s on one H200.", "dielectric-dependent r²SCAN hybrid single point of the defect in the perfect supercell, with a search for lower electronic states, in our DFT code (576 atoms): 166 s on one H100.", "dielectric-dependent r²SCAN hybrid single point of the host alone in the perfect supercell, with a search for lower electronic states, in our DFT code (576 atoms): 148 s on one H200."]}